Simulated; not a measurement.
{"formula": "BaAg2PdF6", "space_group": "C2/m", "property": "self-trapping of a carrier as a small polaron", "of": {"carrier": "electron"}, "method": {"name": "r²SCAN supercell at one k-point, searched from several distortions in PBEsol, with the carrier's self-interaction avoided by taking its energy from an orbital of the distorted, neutral cell and its forces from a run with a twentieth of it, and corrected for the cell's size", "program": "VASP 6.6.1, with our DFT code for the permittivities, and pydefect 0.10.1 for the correction", "known_error": "In 34 cases in oxides and halides, of which only three were free holes, it agreed with measurement on whether a carrier traps itself."}, "notes": ["The remaining notes are on the crystal's structure and ground state.", "r²SCAN puts Cu's and Ag's filled d levels too high, so such a compound's gap is typically 1 to 2 eV too narrow, and can close."], "caution": "Some of these results are doubtful; see the notes after them.", "structure": {"cell": {"a": 9.145, "b": 5.772, "c": 6.689, "beta": 114.13}, "sites": [["Ag", "4i", 0.213, 0, 0.6998], ["Ba", "2a", 0, 0, 0], ["Pd", "2d", 0, 0.5, 0.5], ["F", "4e", 0.25, 0.25, 0], ["F", "8j", 0.0815, 0.2552, 0.3659]], "relaxed_in": "r²SCAN", "starting_structure": "a calculated one from the Alexandria database"}, "values": {"trapping_energy_eV": null}, "ground_state": {"method": "r²SCAN", "program": "our DFT code", "energy_above_hull_meV_per_atom": 66, "magnetic_order": "none"}, "notes_on_the_results": {"notes": ["The supercell has 60 atoms, and its images lie 9.9 Å apart. In that cell, at one mean-value k-point, away from Γ, VASP relaxed one starting distortion with PBEsol, and then with r²SCAN the lowest that stayed localised. In r²SCAN, at that k-point, the undistorted cell's lowest empty orbital is 71% on Pd and 26% on F, counting only what lies within spheres about the atoms, which would miss much of it if it is s-like. The electron's level is the energy of the lowest empty orbital of the distorted, neutral cell.", "Self-trapping energy: not settled, since from one starting structure its level reached the other band edge, which a semilocal gap puts too near, and the method can't follow it there.", "In the lowest localised structure that was reached in r²SCAN, by a relaxation that didn't finish, the electron gains 1.06 eV over a free one at the conduction-band bottom, and its level lies 1.93 eV below that edge. That energy includes anything that the crystal would gain by the same distortion without the electron. These numbers, and the structure below, are only for information and may be wrong.", "68% of its orbital is on one Pd, with 28% in all on four F nearby. The Pd's 4 bonds to F, of 1.98 Å, lengthen by between 0.12 and 0.15 Å.", "These energies already include pydefect's correction for the cell's small size, mostly for the ions' polarisation beyond it. It lowers the electron's energy by 0.33 eV and deepens its level by 0.70 eV, but those parts depend on the supercell. The correction uses a high-frequency permittivity of 2.7 to 3.1 by axis, and a static permittivity of 6.7 to 9.4 by axis."]}, "run_times": {"this_property": ["Our DFT code, r²SCAN single point (10 atoms, 60 k-points): 12 s on 4 vCPUs (Intel Xeon).", "Our DFT code, r²SCAN DFPT Γ-point phonons, permittivity and Born charges with their ground state (10 atoms, 96 k-points, further k-points of its own for the field's response): 77 s on 16 vCPUs (Intel Xeon).", "pydefect, finite-size charge corrections, 2 runs: 3 s each on 4 vCPUs (AMD EPYC)."]}}